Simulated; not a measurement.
{"formula": "MgHgS2", "space_group": "P3m1", "property": "Bader charges", "method": {"name": "r²SCAN, with Bader's analysis of the density", "program": "our DFT code", "known_error": "In our tests on over 100 crystals, our DFT code's and VASP's mean charges of an element differed by 0.01 e in the median, and by about 0.3 e at most, in perchlorates, where our DFT code's match a calculation with all the electrons."}, "notes": ["Sites are numbered by element in the order of the structure's list, and are given only where an element's atoms differ by 0.05 e or more.", "A Bader charge is not an oxidation state: in a salt it's usually smaller, and in an alloy it also counts how the atoms share the space.", "Our own script averages the atoms' charges, and gives any maximum of the density on a bond between two like atoms of a non-metal or metalloid to those atoms.", "The values leave out spin–orbit coupling."], "caution": "The crystal's structure or ground state is in some doubt; see the notes after the results.", "structure": {"cell": {"a": 4.108, "c": 6.66}, "sites": [["Mg", "1a", 0, 0, 0], ["Hg", "1b", "1/3", "2/3", 0.4892], ["S", "1a", 0, 0, 0.6309], ["S", "1b", "1/3", "2/3", 0.105]], "relaxed_in": "r²SCAN", "starting_structure": "a calculated one from the Open Quantum Materials Database"}, "values": {"mean_charges_e": {"Mg": 1.68, "Hg": 0.6, "S": -1.14}, "charges_of_unlike_sites_e": {"S1": -0.88, "S2": -1.39}, "mean_basin_volumes_Å3": {"Mg": 6.5, "Hg": 24.7, "S": 33.1}}, "ground_state": {"method": "r²SCAN", "program": "our DFT code", "energy_above_hull_meV_per_atom": 40, "magnetic_order": "none"}, "notes_on_the_results": {"notes": ["The remaining notes are on the crystal's structure and ground state.", "Another structure of this formula, one from Alexandria in space group Pna2_1, lies 5 meV per atom below the crystal.", "Without spin–orbit coupling, a narrow gap in r²SCAN of a compound of Sb, Te, Hg or Tl can be too wide as well as too narrow."]}, "run_times": {"this_property": ["Our DFT code, r²SCAN single point with Bader charges (4 atoms, 450 k-points): 7 s on 4 vCPUs (AMD EPYC)."]}}